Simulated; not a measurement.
{"formula": "Y3Ni2PtIn3", "space_group": "P-62m", "property": "Bader charges", "method": {"name": "r²SCAN, with Bader's analysis of the density", "program": "our DFT code", "known_error": "In our tests on over 100 crystals, our DFT code's and VASP's mean charges of an element differed by 0.01 e in the median, and by about 0.3 e at most, in perchlorates, where our DFT code's match a calculation with all the electrons."}, "notes": ["A Bader charge is not an oxidation state: in a salt it's usually smaller, and in an alloy it also counts how the atoms share the space.", "Our own script averages the atoms' charges, and gives any maximum of the density on a bond between two like atoms of a non-metal or metalloid to those atoms.", "Electrons between the atoms, as in an electride, count as an atom's unless the density has a maximum there.", "The values leave out spin–orbit coupling."], "structure": {"cell": {"a": 7.471, "c": 3.866}, "sites": [["Y", "3f", 0.4062, 0, 0], ["Ni", "2d", "1/3", "2/3", 0.5], ["Pt", "1a", 0, 0, 0], ["In", "3g", 0.7329, 0, 0.5]], "relaxed_in": "r²SCAN", "starting_structure": "a calculated one from the Open Quantum Materials Database"}, "values": {"mean_charges_e": {"Y": 1.62, "Ni": -1.29, "Pt": -1.59, "In": -0.23}, "mean_basin_volumes_Å3": {"Y": 16.0, "Ni": 22.4, "Pt": 25.0, "In": 23.0}}, "ground_state": {"method": "r²SCAN", "program": "our DFT code", "energy_above_hull_meV_per_atom": 59, "magnetic_order": "none"}, "run_times": {"this_property": ["Our DFT code, r²SCAN single point with Bader charges (9 atoms, 637 k-points): 41 s on 4 vCPUs (AMD EPYC)."]}}